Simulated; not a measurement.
{"formula": "CrPaTe4", "space_group": "C2/m", "property": "refractive index and optical absorption", "method": {"name": "r²SCAN+rVV10 by independent particles, moved to HSE06's gap, without excitons, local fields, phonons or spin–orbit coupling", "program": "dft", "known_error": "We have no test on magnets, and in our tests on 54 other crystals with direct gaps over 1.2 eV, it missed the refractive index measured below the gap by 3% on average."}, "notes": ["In a magnet one shift for all transitions is crude, and those within an ion's own shell, which colour many such crystals, are missing. Local fields would lower the index and the absorption most for light polarised perpendicular to its layers. In our tests on four layered semiconductors, that index less the one within the layers was 0.2 to 0.6 too high, so a large birefringence may be half the real one, and a small one many times too small or of the wrong sign. With Pa, spin–orbit coupling could lower the edge by anything from almost nothing to about 1.2 eV, and no value from this spectrum is corrected for that. If p, d or f levels of Pa and Te form a band edge, spin–orbit coupling mixes them, which can brighten a weak or forbidden transition, though not one that parity forbids, and can shrink the spread between polarisations. r²SCAN+rVV10 misplaces the f levels of Pa, so the transitions from or to them are unreliable.", "Spin–orbit coupling, which is left out, may change the gap and this spectrum.", "HSE06 can open a false gap in a magnetic chalcogenide, pnictide or intermetallic compound of V, Cr, Fe, Co or Ni that is really a metal, or make a real gap far too wide: in one of our tests three times the measured one.", "The onsets share the error of HSE06's gap. In our tests on 44 magnetic insulators of 3d metals, HSE06 missed the measured gap, mostly an edge of absorption, by 0.7 eV on average, and was usually too wide.", "The remaining notes are on the crystal's structure and ground state.", "Few compounds of Pa have been made, so a missing competing phase is likelier than usual.", "Without a U, the gap in r²SCAN+rVV10 of a compound with moments on an open d shell can be several times too narrow.", "With spin–orbit coupling a gap in r²SCAN+rVV10 is usually too narrow, so it needn't be nearer the real one than the gap without.", "r²SCAN+rVV10 can choose the wrong magnetic order, or give one to a crystal that really has none."], "structure": {"cell": {"a": 15.298, "b": 4.167, "c": 6.826, "beta": 117.19}, "sites": [["Cr", "2a", 0, 0, 0], ["Pa", "2d", 0, 0.5, 0.5], ["Te", "4i", 0.1303, 0, 0.8151], ["Te", "4i", 0.3788, 0, 0.7353]], "relaxed_in": "r²SCAN+rVV10", "starting_structure": "a calculated one from the Alexandria database"}, "values": {"refractive_index_at_long_wavelengths": 3.38, "electronic_permittivity": 11.4, "refractive_index_at_589_nm": 4.0, "refractive_index_at_589_nm_by_polarisation": {"at 12° from a": 3.52, "at 15° from c": 4.03, "along b": 4.42}, "birefringence_at_long_wavelengths": 0.557, "birefringence_at_589_nm": 0.898, "abbe_number": null, "onset_of_direct_absorption_at_1_per_μm_eV": 1.47, "onset_above_band_gap_eV": 0.11, "onset_of_direct_absorption_at_10_per_μm_eV": 1.63, "direct_absorption_at_589_nm_per_μm": 27, "efficiency_of_an_ideal_solar_cell_0.5_μm_thick_by_direct_absorption_percent": 29.7}, "ground_state": {"method": "r²SCAN+rVV10", "program": "dft", "energy_above_hull_meV_per_atom": 53, "magnetic_order": "antiferromagnetic"}, "notes_on_the_results": {"notes": ["Every transition is moved up by 0.40 eV, which makes the least direct gap 1.36 eV, as in HSE06. That is also its band gap.", "The transition across r²SCAN+rVV10's least direct gap is weak: its Kane energy 2|p|²/m is 0.01 eV, as a mean over polarisations. The first transition at that point whose mean Kane energy is 1 eV or more lies 0.86 eV higher.", "Some polarisation reaches 1 per μm at 1.43 eV, and at 1.54 eV all of them do, a spread of 0.11 eV. The first polarisation lies at 11° from c and the last perpendicular to the bc plane, 79° apart.", "Up to 8 eV, the mean ε₂, smoothed by 0.1 eV, has a peak of 13 at 3.4 eV.", "Light of 589 nm lies above the direct gap, so the index there is the real part of a complex one, which we haven't tested and which can change fast with the wavelength. The mean index doesn't rise from 656 nm to 486, where it is 4.17 and 3.68, so it has no Abbe number.", "Sunlight (AM1.5G) offers 34.4 mA/cm² above the band gap of 1.36 eV, of which a film 500 nm thick on a mirror, with no reflection at its front, absorbs 30.5. With only the radiative loss of a perfect absorber with that gap, a film's efficiency would be 29.7%."]}, "run_times": {"this_property": ["HSE06 single point with band energies (12 atoms, 30 k-points, bands at 9 k-points, spin-polarised): 13 min on 16 vCPUs (Intel Xeon).", "PBEsol+U single point (12 atoms, 12 k-points, spin-polarised): 21 s on 4 vCPUs (Intel Xeon).", "HSE06 single point (12 atoms, 30 k-points, spin-polarised): 6.2 min on 16 vCPUs (Intel Xeon).", "r²SCAN+rVV10 single point with independent-particle optics, 2 runs (12 atoms, 120 k-points, spin-polarised): 68 s (1 k-point for the optics, 54 empty bands) and 17 min (102 empty bands, k·p interpolation between the k-points) on 16 vCPUs (Intel Xeon).", "Together these used 9.8 vCPU-hours."]}}